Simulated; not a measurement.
{"formula": "Rb2KAuO2", "space_group": "Pnnm", "property": "effective masses", "method": {"name": "r²SCAN+rVV10 without spin–orbit coupling or phonons, as the bare bands' conductivity masses, averaged over each edge's carriers at 300 K", "program": "The DFT code and BoltzTraP2 26.3.1", "known_error": "We have no test on bands as narrow as its holes', whose masses depend strongly on the functional, and whose real carriers often hop as small polarons, while in our tests the electrons' masses of 12 semiconductors were 8% off HSE06's."}, "notes": ["A carrier's mass is the harmonic mean over directions.", "The distance to the next band is the least at one k-point, among the states within 0.1 eV of the edge.", "Spin–orbit coupling on its heavy atoms can change the masses markedly.", "Coordinates of k are in the reciprocal axes of the conventional cell.", "The remaining notes are on the crystal's structure and ground state.", "In our tests on compounds of Rh, Ir, Pd, Pt or Au with oxygen or a halogen, the gap in r²SCAN+rVV10 was typically 30 to 50% narrower than HSE06's, which may itself be too wide.", "With spin–orbit coupling a gap in r²SCAN+rVV10 is usually too narrow, so it needn't be nearer the real one than the gap without."], "values": {"electron_mass_mₑ": 1.1, "electron_masses_by_direction_mₑ": {"along b": 1.1, "along a": 1.1, "along c": 1.2}, "electron_density_of_states_mass_mₑ": 1.7, "effective_density_of_conduction_states_at_300_K_per_cm3": 5.5e+19, "conduction_bottom_at": "near k = (0.12, 0, 0)", "distance_to_the_next_conduction_band_eV": 0.06, "hole_mass_mₑ": 15, "hole_masses_by_direction_mₑ": {"along a": 11, "along c": 14, "along b": 22}, "hole_density_of_states_mass_mₑ": 23, "effective_density_of_valence_states_at_300_K_per_cm3": 2.8e+21, "valence_top_at": "zone-boundary point k = (0.5, 0, 0.5)", "distance_to_the_next_valence_band_eV": 0.0}, "structure": {"cell": {"a": 6.027, "b": 10.958, "c": 4.225}, "sites": [["Rb", "4g", 0.3731, 0.2472, 0], ["K", "2a", 0, 0, 0], ["Au", "2c", 0, 0.5, 0], ["O", "4g", 0.2671, 0.6097, 0]], "relaxed_in": "r²SCAN+rVV10", "starting_structure": "a calculated one, made by putting other elements into a structure from the Materials Project or the Crystallography Open Database and relaxing it with the learned potential PET-OMat"}, "ground_state": {"method": "r²SCAN+rVV10", "program": "dft", "energy_above_hull_meV_per_atom": 36, "magnetic_order": "none"}, "notes_on_the_results": {"notes": ["Two bands meet at the valence top, to within 5 meV."]}, "run_times": {"this_property": ["r²SCAN+rVV10 single point with band energies, 6 runs (12 atoms, 36 k-points): from 4 s (bands at 46 k-points) to 28 s (bands at 320 k-points) on 16 vCPUs, summing to 76 s.", "r²SCAN+rVV10 single point with band energies (12 atoms, 36 k-points, bands at 2 k-points): 16 s on 4 vCPUs (Intel Xeon).", "BoltzTraP2, band interpolation and Boltzmann transport (12 atoms, 6 bands, 753 irreducible k-points): 22 s on 4 vCPUs (AMD EPYC).", "Together these used 23 vCPU-minutes."]}}